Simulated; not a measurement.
{"formula": "Ba2Ag3Al4Ge", "space_group": "P-4m2", "property": "plasma frequency and Fermi velocity", "method": {"name": "r²SCAN", "program": "The DFT code and BoltzTraP2 26.3.1", "known_error": "In our tests on 28 metals, its plasma frequencies missed the measured ones by 13% in the median and were mostly too high, most of all in the magnets Fe and FeSn, at 1.7 and 2.6 times the measured."}, "notes": ["BoltzTraP2 interpolated the bands from 594 irreducible k-points. The sums over the Fermi surface are at 300 K, without spin–orbit coupling. The plasma frequency is Drude's, unscreened. All electrons are taken to have one mean free path λ, which isn't calculated. Correlations that make electrons heavier are left out."], "values": {"plasma_frequency_eV": 3.95, "rms_fermi_velocity_1e5_m_per_s": 4.81, "resistivity_times_mean_free_path_1e-16_ohm_m2": 16.3, "lowest_plasma_frequency_eV": 2.41, "highest_plasma_frequency_eV": 4.53, "resistivity_times_mean_free_path_along_best_axis_1e-16_ohm_m2": 12.7, "resistivity_times_mean_free_path_along_worst_axis_1e-16_ohm_m2": 39.2}, "structure": {"cell": {"a": 4.584, "c": 11.137}, "sites": [["Ba", "2g", 0, 0.5, 0.2469], ["Ag", "1a", 0, 0, 0], ["Ag", "2g", 0, 0.5, 0.6276], ["Al", "1c", 0.5, 0.5, 0.5], ["Al", "1d", 0, 0, 0.5], ["Al", "2g", 0, 0.5, 0.8734], ["Ge", "1b", 0.5, 0.5, 0]], "relaxed_in": "r²SCAN", "starting_structure": "a calculated one from the Alexandria database"}, "ground_state": {"method": "r²SCAN", "program": "dft", "energy_above_hull_meV_per_atom": 111, "magnetic_order": "none"}, "notes_on_the_results": {"notes": ["The plasma frequency is 4.53 eV in the ab plane and 2.41 along c, with a root mean square of 3.95. On their own k-mesh, these sums have 0.60 states per eV and atom at the Fermi level.", "The resistivity times λ is 12.7 × 10⁻¹⁶ Ω m² in the ab plane and 39.2 along c, with a harmonic mean of 16.3."]}, "run_times": {"this_property": ["r²SCAN single point with band energies (10 atoms, 196 k-points, bands at 40 k-points): 29 s on 4 vCPUs (Intel Xeon).", "r²SCAN single point with band energies, 6 runs (10 atoms, 196 k-points): from 10 s (bands at 98 k-points) to 35 s (bands at 228 k-points) on 16 vCPUs, summing to 2.5 min.", "BoltzTraP2, band interpolation and Boltzmann transport, 4 runs (10 atoms, 6 bands): from 3 s (228 irreducible k-points) to 5 s (594 irreducible k-points) on 4 vCPUs (AMD EPYC), summing to 17 s.", "Together these used 43 vCPU-minutes."]}}